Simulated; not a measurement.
{"formula": "Ru3AlGe2", "space_group": "Cmmm", "property": "electric field gradients and quadrupole couplings", "method": {"name": "r²SCAN", "program": "dft", "known_error": "In our tests on 74 crystals, 83 quadrupole couplings of various elements lay typically 10% from the measured ones, and within 25% four times in five, though small ones can be far off."}, "notes": ["The gradients are for atoms at rest. Vzz is the tensor's principal value of largest size. A coupling is the size of eQVzz/h, for the isotope's tabulated quadrupole moment Q (Stone, IAEA, INDC(NDS)-0833, 2021). A site's number counts its element's sites in the structure's order."], "caution": "Some of these results are doubtful; see the notes after them.", "values": {"sites": {"Ru1": {"Vzz_1e21_V_per_m2": 2.08, "asymmetry": 0.62, "isotope": "101Ru", "quadrupole_coupling_size_MHz": 23.1, "highest_NQR_line_MHz": 6.5}, "Ru2": {"Vzz_1e21_V_per_m2": -1.45, "asymmetry": 0.44, "isotope": "101Ru", "quadrupole_coupling_size_MHz": 16.1, "highest_NQR_line_MHz": 4.66}, "Al": {"Vzz_1e21_V_per_m2": -0.81, "asymmetry": 0.75, "Vzz_axis": "along c", "isotope": "27Al", "quadrupole_coupling_size_MHz": 2.86, "highest_NQR_line_MHz": 0.79}, "Ge": {"Vzz_1e21_V_per_m2": 1.38, "asymmetry": 0.03, "isotope": "73Ge", "quadrupole_coupling_size_MHz": 6.55, "highest_NQR_line_MHz": 1.09}}}, "structure": {"cell": {"a": 4.212, "b": 12.751, "c": 2.995}, "sites": [["Ru", "2a", 0, 0, 0], ["Ru", "4i", 0, 0.3301, 0], ["Al", "2c", 0.5, 0, 0.5], ["Ge", "4j", 0, 0.1619, 0.5]], "relaxed_in": "r²SCAN", "starting_structure": "a guess, made by putting other elements into another crystal's structure, and relaxing or resizing it with learned potentials"}, "ground_state": {"method": "r²SCAN", "program": "dft", "energy_above_hull_meV_per_atom": 9, "magnetic_order": "none"}, "notes_on_the_results": {"notes": ["By Löwdin's projections, Al's p orbital along the axis of Vzz holds 0.73 electrons, and the two across it 0.68 each on average. These counts move charge from anions to cations, so they compare only between sites with like neighbours, and to about 0.03 electron. In our tests an imbalance of under 0.2 electron followed the gradient poorly.", "At Ru1, Ru2 and Ge, a coarser mesh of k-points may change the gradient by up to a quarter, or by 0.04 × 10²¹ V/m² where it is small.", "The remaining notes are on the crystal's structure and ground state.", "Learned potentials relaxed some other structures of this formula and put them higher, and DFT didn't calculate them, so one may still be lower."]}, "run_times": {"this_property": ["r²SCAN single point with electric field gradients (6 atoms, 5,100 k-points): 9 s on 16 vCPUs (AMD EPYC).", "r²SCAN single point with electric field gradients (6 atoms, 2,304 k-points): 33 s on 4 vCPUs (Intel Xeon).", "r²SCAN single point (6 atoms, 1,080 k-points): 19 s on 4 vCPUs (Intel Xeon).", "Together these used 5.9 vCPU-minutes."]}}